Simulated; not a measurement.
{"formula": "CoP3O9", "space_group": "P-1", "property": "orbital make-up of the electronic states", "method": {"name": "r²SCAN+U (U = 2.3 eV on Co), with Löwdin's projections of the states", "program": "our DFT code", "known_error": "In our tests on eleven compounds of Cr to Ni, VASP's U, which acts on other orbitals than our DFT code's, gave the d states 1 to 9 points more of the valence edge, in one made the lowest empty state another band's, and moved the d states' centre up by up to 0.4 eV and the anion's p down by up to 0.6 in the five where those were compared, while another choice of orbitals often changes a share by 10 to 60% of itself."}, "notes": ["Our DFT code projects the states on free atoms' orbitals, made orthogonal by Löwdin's method, and our own script averages over energy, so counts and shares are approximate.", "A shell's centre is the mean energy of the middle 80% of its filled states, over all its element's atoms, and its marks are the means around their 10% and 90% points. Its count includes its share of the bonds, so a formally empty shell has one too.", "Energies are from the valence-band top, and states are counted down to −12 eV. A shell may have gaps between its marks, so its centre is a mean and needn't be a level. Weight in a distant band can pull a mark far out, and the centre too.", "The U lowers the filled states of the shell that it acts on and raises the empty ones, so these figures depend on its size.", "The shares of the highest filled and the lowest empty state are means over any states that are degenerate with them. Those within 0.3 eV can differ, since a flatter band nearby can outweigh that state.", "The rest of the states lies in shells that aren't named, such as most elements' outer s, or in no orbital, as between the atoms. Most metals' empty p shells aren't projected on, so their neighbours' counts and shares take in part of that weight.", "The remaining notes are on the crystal's structure and ground state.", "In our tests on oxides, the gap in r²SCAN with a U missed measured ones by 0.5 eV on average, and was about as often too wide as too narrow.", "r²SCAN+U can choose the wrong magnetic order, or give one to a crystal that really has none."], "caution": "Some of these results are doubtful; see the notes after them.", "values": {"filled_shells": {"Co 3d": {"electrons_per_atom": 6.7, "centre_eV": -4.98, "lower_mark_eV": -7.6, "upper_mark_eV": -1.5}, "P 3p": {"electrons_per_atom": 1.1, "centre_eV": -6.05, "lower_mark_eV": -10.4, "upper_mark_eV": -1.9}, "O 2p": {"electrons_per_atom": 5.0, "centre_eV": -3.31, "lower_mark_eV": -7.9, "upper_mark_eV": -0.7}}, "shares_within_0.3_eV_of_the_valence_band_top_percent": {"O 2p": 93, "P 3p": 2, "Co 3d": 2, "the rest": 2}, "shares_within_0.3_eV_of_the_conduction_band_bottom_percent": {"Co 3d": 81, "O 2p": 17, "P 3p": 1, "the rest": 1}, "shares_of_the_highest_filled_state_percent": {"O 2p": 92, "Co 3d": 4, "P 3p": 2, "the rest": 2}, "shares_of_the_lowest_empty_state_percent": {"Co 3d": 78, "O 2p": 20, "P 3p": 1, "the rest": 1}}, "structure": {"cell": {"a": 6.546, "b": 6.814, "c": 7.25, "alpha": 102.47, "beta": 93.19, "gamma": 93.69}, "sites": [["Co", "2i", 0.1532, 0.0936, 0.3608], ["P", "2i", 0.145, 0.2047, 0.9471], ["P", "2i", 0.3377, 0.4419, 0.7012], ["P", "2i", 0.3371, 0.8836, 0.7021], ["O", "2i", 0.0508, 0.8559, 0.1787], ["O", "2i", 0.1226, 0.2476, 0.1539], ["O", "2i", 0.1686, 0.9171, 0.5625], ["O", "2i", 0.1788, 0.3326, 0.5457], ["O", "2i", 0.2593, 0.3943, 0.8966], ["O", "2i", 0.2879, 0.6731, 0.7487], ["O", "2i", 0.2999, 0.0306, 0.8993], ["O", "2i", 0.4467, 0.0778, 0.3362], ["O", "2i", 0.4461, 0.5903, 0.3191]], "relaxed_in": "r²SCAN+U (U = 2.3 eV on Co)", "starting_structure": "a calculated one from the Alexandria database"}, "ground_state": {"method": "r²SCAN+U", "program": "our DFT code", "energy_above_hull_meV_per_atom": 48, "magnetic_order": "antiferromagnetic", "kind_of_order_is_decided_in_this_method": false}, "notes_on_the_results": {"notes": ["What a shell has below the lowest energy that is counted, as in the 2s bands of N, O and F, is left out, so its count can be short. That limit may run through a band here, so the marks and centres of P 3p may depend on it.", "The remaining notes are on the crystal's structure and ground state.", "The crystal lies 48 meV per atom above another structure of this formula, one from the Materials Project in space group Pbcm.", "The electrons with a U may settle in several states, and this is the lowest that a search found in this cell."]}, "run_times": {"this_property": ["Our DFT code, r²SCAN+U single point with density of states (52 atoms, 36 k-points, 392-point k-mesh for the density of states, spin-polarised): 8.2 min on 16 vCPUs (Intel Xeon)."]}}